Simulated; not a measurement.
{"material": "amorphous SrO on Ge", "family": "amorphous insulators on silicon, germanium and other cubic channels", "design": {"channel": "Ge", "host": "Sr", "guest": null, "share": 0.2, "nitrogen": 0}, "what": "one periodic stack of amorphous SrO and Ge(001), with two interfaces", "formula": "Sr61Ge88O77", "method": "A stack is periodic, with two abrupt interfaces on Ge(001), and has no native oxide, interlayer, hydrogen or fixed charge. The insulator has just enough extra anions to take the electrons of the faces' cut bonds. The insulator was melted and quenched between the faces by the learned potential PET-MAD, with every mass set to 25 u, under restraints that keep the channel whole, its back bonds free of anions, the anions apart and the film unpolarised. Then r²SCAN relaxed it for up to about eight steps at one k-point, with the channel's inner planes held, and lined up the two sides by the potentials at their atoms. The insulator's edges are medians over 6 cells of the glass alone, which PET-MAD quenched and r²SCAN relaxed. They are from PBE0 with 1/ε∞ of exact exchange, in one snapshot of PET-MAD's zero-point and 300 K vibrations. The channel's edges are HSE06's at r²SCAN's lattice, with the valence edge raised as spin–orbit coupling raises r²SCAN's. The code is our DFT code, but for the channel's lattice and spin–orbit shift and the glass's ε∞, which are VASP's.", "check_against_measurements": {"summary": "This method failed its check, against internal photoemission from one group on 12 channels and photoemission from seven groups on silicon. Between channels, a change in the insulator's conduction edge over the channel's valence edge was 0.68 eV off (root mean square), where 0.5 was allowed and predicting no change gives 0.70. A change of insulator was 0.69 eV off for electrons, against 0.64, and 0.87 for holes, against 0.92. Without silica, both were about twice as far off as predicting no change. Against internal photoemission, the conduction edges of insulators other than silica lay 0.5 eV too low on silicon, on average, and 0.5 eV too high on germanium. Barriers for holes were 0.7 eV too high on average, and Al₂O₃'s and HfO₂'s on silicon 0.9 to 2.3 eV too high. Nine of the alloy channels weren't compared, SiGe among them. The channel's gap, which the barrier for electrons subtracts, is unchecked, as are the density, the permittivity and the bonds.", "properties": {}}, "caveats": ["The potential feels no long-range field, and it sets where the ions near the interface end up, and so the interface's dipole. Melting eight pairs again in r²SCAN moved their mean barriers by up to 0.7 eV, and the standard errors leave that out.", "A stack has a gap if r²SCAN gives it over 0.3 eV at its one k-point. The others are averaged in, and the mean is unsound if they are the majority.", "By our own rule, a cell is partly crystallised if its cations' strongest Bragg peak is over half a perfect crystal's. Glassy ones have 0.15 to 0.4 of it, and some lie between.", "The hybrid's gaps of these glasses can miss those of real films by about 2 eV either way. Silica's is 9.9 eV against a measured 8.9 (Afanas'ev and Stesmans, 2000)."], "this_stack": {"electron_barrier_ev": 1.734, "hole_barrier_ev": 1.773, "r2scan_gap_at_one_k_point_ev": 0.657}, "mean_of_all_stacks": {"electron_barrier_ev": 1.593, "hole_barrier_ev": 1.914, "percent_with_a_gap": 100.0}, "partly_crystallised": false, "strongest_bragg_peak_of_the_cations": 0.25, "mean_atom_of_the_channel_faces": {"bonds_to_insulator_anions": 2.062, "bonds_to_insulator_cations": 0.0, "bonds_along_the_face": 0.0, "share_with_under_four_bonds": 0.0}, "largest_force_left_ev_angstrom": 0.217, "quench_ps": 13.8, "structure_from_learned_potential": {"lattice_angstrom": [[11.361, 0.0, 0.0], [0.0, 11.361, 0.0], [0.0, 0.0, 37.265]], "sites_fractional": [["Ge", 0.0389, 0.011, 0.399], ["Ge", 0.2514, 0.2267, 0.38], ["Ge", 0.9903, 0.4661, 0.381], ["Ge", 0.2742, 0.757, 0.3821], ["Ge", 0.4821, 0.9832, 0.3838], ["Ge", 0.776, 0.261, 0.3785], ["Ge", 0.5424, 0.5241, 0.3897], ["Ge", 0.7493, 0.7326, 0.3815], ["Ge", 0.1287, 0.3606, 0.3422], ["Ge", 0.3851, 0.1191, 0.3417], ["Ge", 0.1233, 0.8766, 0.3478], ["Ge", 0.3907, 0.6176, 0.3469], ["Ge", 0.6342, 0.3829, 0.3456], ["Ge", 0.8938, 0.1103, 0.3461], ["Ge", 0.6304, 0.8739, 0.3454], ["Ge", 0.8825, 0.6169, 0.3439], ["Ge", 0.9968, 0.2441, 0.3045], ["Ge", 0.2476, 0.9972, 0.3061], ["Ge", 0.0033, 0.7521, 0.3069], ["Ge", 0.2543, 0.4994, 0.3075], ["Ge", 0.5065, 0.2561, 0.3065], ["Ge", 0.7536, 0.0034, 0.3066], ["Ge", 0.5019, 0.7499, 0.3065], ["Ge", 0.7521, 0.5016, 0.3048], ["Ge", 0.125, 0.125, 0.2668], ["Ge", 0.375, 0.375, 0.2668], ["Ge", 0.125, 0.625, 0.2668], ["Ge", 0.375, 0.875, 0.2668], ["Ge", 0.625, 0.125, 0.2668], ["Ge", 0.875, 0.375, 0.2668], ["Ge", 0.625, 0.625, 0.2668], ["Ge", 0.875, 0.875, 0.2668], ["Ge", 0.0, 0.0, 0.2287], ["Ge", 0.25, 0.25, 0.2287], ["Ge", 0.0, 0.5, 0.2287], ["Ge", 0.25, 0.75, 0.2287], ["Ge", 0.5, 0.0, 0.2287], ["Ge", 0.75, 0.25, 0.2287], ["Ge", 0.5, 0.5, 0.2287], ["Ge", 0.75, 0.75, 0.2287], ["Ge", 0.125, 0.375, 0.1905], ["Ge", 0.375, 0.125, 0.1905], ["Ge", 0.125, 0.875, 0.1905], ["Ge", 0.375, 0.625, 0.1905], ["Ge", 0.625, 0.375, 0.1905], ["Ge", 0.875, 0.125, 0.1905], ["Ge", 0.625, 0.875, 0.1905], ["Ge", 0.875, 0.625, 0.1905], ["Ge", 0.0, 0.25, 0.1524], ["Ge", 0.25, 0.0, 0.1524], ["Ge", 0.0, 0.75, 0.1524], ["Ge", 0.25, 0.5, 0.1524], ["Ge", 0.5, 0.25, 0.1524], ["Ge", 0.75, 0.0, 0.1524], ["Ge", 0.5, 0.75, 0.1524], ["Ge", 0.75, 0.5, 0.1524], ["Ge", 0.125, 0.125, 0.1143], ["Ge", 0.375, 0.375, 0.1143], ["Ge", 0.125, 0.625, 0.1143], ["Ge", 0.375, 0.875, 0.1143], ["Ge", 0.625, 0.125, 0.1143], ["Ge", 0.875, 0.375, 0.1143], ["Ge", 0.625, 0.625, 0.1143], ["Ge", 0.875, 0.875, 0.1143], ["Ge", 0.9992, 0.0039, 0.0751], ["Ge", 0.2499, 0.2526, 0.0738], ["Ge", 0.0007, 0.5016, 0.0759], ["Ge", 0.252, 0.7521, 0.0758], ["Ge", 0.4981, 0.0035, 0.0757], ["Ge", 0.7483, 0.2545, 0.0762], ["Ge", 0.5008, 0.5023, 0.074], ["Ge", 0.7478, 0.7532, 0.0741], ["Ge", 0.1285, 0.3857, 0.0358], ["Ge", 0.3825, 0.1317, 0.0356], ["Ge", 0.1359, 0.8872, 0.0384], ["Ge", 0.38, 0.6346, 0.0358], ["Ge", 0.631, 0.38, 0.0358], ["Ge", 0.8781, 0.1381, 0.0379], ["Ge", 0.6229, 0.8853, 0.036], ["Ge", 0.8805, 0.6286, 0.0373], ["Ge", 0.9843, 0.279, 0.9986], ["Ge", 0.2739, 0.9928, 0.9971], ["Ge", 0.0279, 0.7444, 0.0034], ["Ge", 0.2392, 0.5293, 0.9971], ["Ge", 0.5234, 0.241, 0.9967], ["Ge", 0.7335, 0.0362, 0.0009], ["Ge", 0.4806, 0.7816, 0.9961], ["Ge", 0.7772, 0.4864, 0.9978], ["O", 0.251, 0.2496, 0.7292], ["O", 0.99, 0.9811, 0.6781], ["Sr", 0.2471, 0.0599, 0.7679], ["O", 0.0392, 0.3278, 0.6646], ["Sr", 0.0047, 0.0145, 0.9379], ["Sr", 0.9033, 0.383, 0.6132], ["O", 0.9437, 0.9834, 0.5553], ["Sr", 0.2059, 0.8054, 0.8319], ["O", 0.8257, 0.7983, 0.4178], ["Sr", 0.1417, 0.6001, 0.6116], ["Sr", 0.5742, 0.8965, 0.5198], ["Sr", 0.3026, 0.4686, 0.8678], ["Sr", 0.3086, 0.4414, 0.5534], ["O", 0.1825, 0.3845, 0.4918], ["O", 0.7255, 0.5478, 0.9578], ["Sr", 0.3164, 0.958, 0.8988], ["O", 0.3247, 0.7815, 0.7785], ["Sr", 0.7814, 0.9137, 0.6976], ["Sr", 0.7428, 0.6472, 0.6389], ["Sr", 0.7336, 0.0072, 0.4294], ["O", 0.5248, 0.9999, 0.8829], ["Sr", 0.1284, 0.7032, 0.9184], ["O", 0.4048, 0.3662, 0.819], ["Sr", 0.4687, 0.8811, 0.7431], ["Sr", 0.7924, 0.7104, 0.7686], ["Sr", 0.7025, 0.2477, 0.6722], ["O", 0.0011, 0.5601, 0.895], ["Sr", 0.5358, 0.7719, 0.8868], ["O", 0.5315, 0.001, 0.5716], ["O", 0.0884, 0.9133, 0.4339], ["O", 0.6954, 0.2204, 0.4174], ["O", 0.6232, 0.558, 0.774], ["Sr", 0.2507, 0.2681, 0.9436], ["Sr", 0.0251, 0.5094, 0.5245], ["O", 0.041, 0.229, 0.958], ["O", 0.5189, 0.4379, 0.574], ["O", 0.1752, 0.2976, 0.8851], ["O", 0.8978, 0.1009, 0.8865], ["Sr", 0.777, 0.7071, 0.4779], ["O", 0.5563, 0.5454, 0.8819], ["O", 0.9802, 0.8031, 0.9627], ["O", 0.2873, 0.4878, 0.9542], ["O", 0.7802, 0.2041, 0.6014], ["Sr", 0.1864, 0.3704, 0.7831], ["O", 0.9731, 0.7541, 0.5004], ["Sr", 0.4135, 0.5986, 0.7946], ["Sr", 0.8724, 0.2983, 0.7897], ["Sr", 0.469, 0.1347, 0.8304], ["Sr", 0.3229, 0.0229, 0.5746], ["O", 0.7925, 0.9841, 0.9605], ["Sr", 0.6941, 0.0839, 0.9091], ["Sr", 0.9331, 0.4869, 0.7029], ["O", 0.3206, 0.5096, 0.7455], ["Sr", 0.1982, 0.9295, 0.6627], ["Sr", 0.54, 0.2302, 0.5656], ["Sr", 0.6103, 0.5468, 0.7092], ["O", 0.6597, 0.2302, 0.8055], ["Sr", 0.4906, 0.4847, 0.6345], ["O", 0.4946, 0.4671, 0.4309], ["Sr", 0.0662, 0.2752, 0.444], ["O", 0.6675, 0.7198, 0.5335], ["O", 0.878, 0.3799, 0.9799], ["O", 0.3071, 0.9633, 0.7133], ["Sr", 0.2763, 0.4938, 0.4437], ["O", 0.3233, 0.2246, 0.5624], ["O", 0.2764, 0.0269, 0.8353], ["O", 0.0027, 0.4742, 0.7651], ["Sr", 0.4522, 0.3232, 0.7548], ["O", 0.3729, 0.8748, 0.3959], ["Sr", 0.982, 0.7633, 0.658], ["O", 0.0628, 0.499, 0.4218], ["O", 0.7532, 0.4533, 0.663], ["O", 0.2435, 0.7029, 0.4256], ["O", 0.5441, 0.7312, 0.9563], ["O", 0.3213, 0.7489, 0.8849], ["O", 0.1651, 0.1145, 0.4045], ["O", 0.6924, 0.8856, 0.7557], ["O", 0.8863, 0.3588, 0.4009], ["O", 0.2258, 0.9843, 0.513], ["Sr", 0.7979, 0.1343, 0.5373], ["O", 0.0736, 0.3583, 0.5731], ["O", 0.8236, 0.6904, 0.7019], ["Sr", 0.6433, 0.5067, 0.5298], ["O", 0.1348, 0.6422, 0.9852], ["O", 0.501, 0.0362, 0.4289], ["O", 0.3719, 0.8821, 0.9793], ["O", 0.7866, 0.8609, 0.6271], ["O", 0.9471, 0.2109, 0.4957], ["O", 0.7563, 0.7822, 0.8927], ["O", 0.6489, 0.6339, 0.4052], ["Sr", 0.8504, 0.784, 0.5639], ["Sr", 0.407, 0.1349, 0.6903], ["Sr", 0.5108, 0.5134, 0.943], ["O", 0.0614, 0.1889, 0.7904], ["Sr", 0.1986, 0.2696, 0.6196], ["O", 0.5137, 0.3486, 0.6907], ["Sr", 0.0275, 0.1772, 0.7113], ["O", 0.208, 0.569, 0.8206], ["Sr", 0.6731, 0.0976, 0.7574], ["O", 0.9191, 0.6097, 0.601], ["Sr", 0.1341, 0.2124, 0.5295], ["Sr", 0.0996, 0.1258, 0.8509], ["O", 0.6286, 0.2776, 0.5055], ["O", 0.2254, 0.0506, 0.9562], ["O", 0.5467, 0.6839, 0.6579], ["Sr", 0.9992, 0.5619, 0.8281], ["Sr", 0.9686, 0.9783, 0.4884], ["Sr", 0.2819, 0.9619, 0.4515], ["O", 0.9349, 0.0855, 0.4266], ["Sr", 0.5761, 0.9087, 0.6308], ["Sr", 0.507, 0.2544, 0.4472], ["Sr", 0.786, 0.5701, 0.8923], ["Sr", 0.1311, 0.8163, 0.5446], ["Sr", 0.7967, 0.3322, 0.4676], ["O", 0.2906, 0.4543, 0.6268], ["O", 0.972, 0.7614, 0.8083], ["O", 0.297, 0.0851, 0.6358], ["Sr", 0.9004, 0.8862, 0.8572], ["O", 0.192, 0.6175, 0.5489], ["O", 0.1301, 0.8194, 0.6107], ["O", 0.6109, 0.0394, 0.6817], ["O", 0.8378, 0.4219, 0.8474], ["O", 0.4599, 0.099, 0.7645], ["Sr", 0.2371, 0.4364, 0.6911], ["O", 0.3012, 0.2937, 0.4197], ["O", 0.7465, 0.96, 0.4912], ["Sr", 0.91, 0.035, 0.617], ["O", 0.6309, 0.1372, 0.9796], ["O", 0.4677, 0.3, 0.9573], ["O", 0.8246, 0.2196, 0.7265], ["O", 0.8247, 0.5118, 0.4964], ["Sr", 0.1621, 0.6606, 0.751], ["Sr", 0.7657, 0.7729, 0.9555], ["Sr", 0.0328, 0.7131, 0.4379], ["O", 0.0895, 0.9023, 0.8871], ["Sr", 0.9719, 0.3464, 0.9002], ["Sr", 0.6266, 0.423, 0.8282], ["O", 0.1065, 0.6184, 0.6868]]}, "structure_after_r2scan": {"lattice_angstrom": [[11.361, 0.0, 0.0], [0.0, 11.361, 0.0], [0.0, 0.0, 37.265]], "sites_fractional": [["Ge", 0.0358, 0.0015, 0.3975], ["Ge", 0.2452, 0.2214, 0.3798], ["Ge", 0.9852, 0.4627, 0.3795], ["Ge", 0.2721, 0.7513, 0.381], ["Ge", 0.4767, 0.977, 0.3822], ["Ge", 0.7733, 0.2557, 0.3774], ["Ge", 0.5363, 0.5163, 0.3861], ["Ge", 0.7429, 0.727, 0.381], ["Ge", 0.1254, 0.3579, 0.3416], ["Ge", 0.3813, 0.1174, 0.3413], ["Ge", 0.1226, 0.8712, 0.3477], ["Ge", 0.3879, 0.6153, 0.3452], ["Ge", 0.6344, 0.3774, 0.3441], ["Ge", 0.8928, 0.1068, 0.3454], ["Ge", 0.6289, 0.8713, 0.3449], ["Ge", 0.8786, 0.6154, 0.3433], ["Ge", 0.9935, 0.2418, 0.3038], ["Ge", 0.245, 0.9949, 0.3056], ["Ge", 0.0013, 0.7503, 0.3063], ["Ge", 0.2514, 0.4972, 0.3065], ["Ge", 0.5041, 0.2534, 0.3056], ["Ge", 0.7523, 0.0025, 0.3059], ["Ge", 0.5005, 0.7488, 0.3056], ["Ge", 0.7505, 0.4995, 0.3039], ["Ge", 0.125, 0.125, 0.2668], ["Ge", 0.375, 0.375, 0.2668], ["Ge", 0.125, 0.625, 0.2668], ["Ge", 0.375, 0.875, 0.2668], ["Ge", 0.625, 0.125, 0.2668], ["Ge", 0.875, 0.375, 0.2668], ["Ge", 0.625, 0.625, 0.2668], ["Ge", 0.875, 0.875, 0.2668], ["Ge", 0.0, 0.0, 0.2287], ["Ge", 0.25, 0.25, 0.2287], ["Ge", 0.0, 0.5, 0.2287], ["Ge", 0.25, 0.75, 0.2287], ["Ge", 0.5, 0.0, 0.2287], ["Ge", 0.75, 0.25, 0.2287], ["Ge", 0.5, 0.5, 0.2287], ["Ge", 0.75, 0.75, 0.2287], ["Ge", 0.125, 0.375, 0.1905], ["Ge", 0.375, 0.125, 0.1905], ["Ge", 0.125, 0.875, 0.1905], ["Ge", 0.375, 0.625, 0.1905], ["Ge", 0.625, 0.375, 0.1905], ["Ge", 0.875, 0.125, 0.1905], ["Ge", 0.625, 0.875, 0.1905], ["Ge", 0.875, 0.625, 0.1905], ["Ge", 0.0, 0.25, 0.1524], ["Ge", 0.25, 0.0, 0.1524], ["Ge", 0.0, 0.75, 0.1524], ["Ge", 0.25, 0.5, 0.1524], ["Ge", 0.5, 0.25, 0.1524], ["Ge", 0.75, 0.0, 0.1524], ["Ge", 0.5, 0.75, 0.1524], ["Ge", 0.75, 0.5, 0.1524], ["Ge", 0.125, 0.125, 0.1143], ["Ge", 0.375, 0.375, 0.1143], ["Ge", 0.125, 0.625, 0.1143], ["Ge", 0.375, 0.875, 0.1143], ["Ge", 0.625, 0.125, 0.1143], ["Ge", 0.875, 0.375, 0.1143], ["Ge", 0.625, 0.625, 0.1143], ["Ge", 0.875, 0.875, 0.1143], ["Ge", 0.9983, 0.0029, 0.0755], ["Ge", 0.2491, 0.2512, 0.0745], ["Ge", 0.0001, 0.5003, 0.0763], ["Ge", 0.251, 0.7508, 0.0761], ["Ge", 0.4976, 0.0019, 0.0762], ["Ge", 0.748, 0.2524, 0.0765], ["Ge", 0.4996, 0.5016, 0.0746], ["Ge", 0.7471, 0.7521, 0.0747], ["Ge", 0.1234, 0.3792, 0.0361], ["Ge", 0.3762, 0.1254, 0.0363], ["Ge", 0.1296, 0.8811, 0.0386], ["Ge", 0.3747, 0.6288, 0.0359], ["Ge", 0.6259, 0.375, 0.0366], ["Ge", 0.8722, 0.1311, 0.0377], ["Ge", 0.6192, 0.8804, 0.0362], ["Ge", 0.8748, 0.6235, 0.0378], ["Ge", 0.9764, 0.2732, 0.9992], ["Ge", 0.2672, 0.9853, 0.9975], ["Ge", 0.0201, 0.7384, 0.0037], ["Ge", 0.2302, 0.5238, 0.9974], ["Ge", 0.5165, 0.2353, 0.998], ["Ge", 0.7259, 0.0307, 0.0], ["Ge", 0.4746, 0.7762, 0.9968], ["Ge", 0.77, 0.4807, 0.9986], ["O", 0.2267, 0.2356, 0.7283], ["O", 0.9676, 0.9755, 0.6803], ["Sr", 0.2245, 0.0445, 0.7666], ["O", 0.0193, 0.3167, 0.6649], ["Sr", 0.9924, 0.0055, 0.9381], ["Sr", 0.8802, 0.3638, 0.6139], ["O", 0.939, 0.9823, 0.5554], ["Sr", 0.1902, 0.7917, 0.8319], ["O", 0.8157, 0.7897, 0.4181], ["Sr", 0.0985, 0.5794, 0.6123], ["Sr", 0.5682, 0.8924, 0.5197], ["Sr", 0.2862, 0.4566, 0.8675], ["Sr", 0.3016, 0.4476, 0.5555], ["O", 0.1658, 0.3871, 0.4906], ["O", 0.7138, 0.5398, 0.9589], ["Sr", 0.2997, 0.9454, 0.8986], ["O", 0.3007, 0.7677, 0.7769], ["Sr", 0.7481, 0.9075, 0.6979], ["Sr", 0.728, 0.6354, 0.6398], ["Sr", 0.7288, 0.0028, 0.4297], ["O", 0.5066, 0.9862, 0.8828], ["Sr", 0.116, 0.6915, 0.9184], ["O", 0.3866, 0.355, 0.8184], ["Sr", 0.4421, 0.8687, 0.7407], ["Sr", 0.765, 0.7026, 0.7706], ["Sr", 0.6761, 0.2366, 0.6729], ["O", 0.9856, 0.5487, 0.8954], ["Sr", 0.5212, 0.7602, 0.8869], ["O", 0.5201, 0.9993, 0.5702], ["O", 0.0858, 0.9059, 0.4327], ["O", 0.6912, 0.2166, 0.4159], ["O", 0.6016, 0.5454, 0.7745], ["Sr", 0.2396, 0.259, 0.9448], ["Sr", 0.0101, 0.5103, 0.5252], ["O", 0.0302, 0.2205, 0.9586], ["O", 0.5109, 0.4381, 0.575], ["O", 0.1608, 0.2843, 0.886], ["O", 0.8857, 0.0852, 0.8862], ["Sr", 0.7713, 0.7097, 0.4805], ["O", 0.543, 0.5315, 0.8832], ["O", 0.9698, 0.7958, 0.9632], ["O", 0.2746, 0.4797, 0.9545], ["O", 0.7599, 0.1919, 0.5998], ["Sr", 0.165, 0.3544, 0.7837], ["O", 0.9723, 0.7491, 0.5006], ["Sr", 0.3914, 0.5848, 0.7934], ["Sr", 0.8535, 0.2801, 0.7924], ["Sr", 0.4471, 0.1208, 0.83], ["Sr", 0.3148, 0.0316, 0.5699], ["O", 0.78, 0.977, 0.9593], ["Sr", 0.6801, 0.0739, 0.9063], ["Sr", 0.9069, 0.4668, 0.7055], ["O", 0.2935, 0.4937, 0.7454], ["Sr", 0.1728, 0.9175, 0.6587], ["Sr", 0.5349, 0.2315, 0.5642], ["Sr", 0.5964, 0.5381, 0.7097], ["O", 0.6428, 0.207, 0.8109], ["Sr", 0.4669, 0.4786, 0.6357], ["O", 0.4844, 0.4561, 0.426], ["Sr", 0.0534, 0.2715, 0.4428], ["O", 0.6672, 0.7251, 0.5372], ["O", 0.8721, 0.376, 0.9805], ["O", 0.2786, 0.9498, 0.7101], ["Sr", 0.2691, 0.486, 0.4425], ["O", 0.3113, 0.2314, 0.5616], ["O", 0.2571, 0.0104, 0.8343], ["O", 0.9822, 0.4533, 0.7669], ["Sr", 0.4226, 0.3122, 0.7524], ["O", 0.3685, 0.8699, 0.3954], ["Sr", 0.9575, 0.7616, 0.6694], ["O", 0.056, 0.4963, 0.4202], ["O", 0.735, 0.4407, 0.6635], ["O", 0.2382, 0.6934, 0.4234], ["O", 0.5345, 0.7239, 0.9567], ["O", 0.3067, 0.7352, 0.8847], ["O", 0.158, 0.1083, 0.4026], ["O", 0.6612, 0.8748, 0.7554], ["O", 0.8812, 0.3561, 0.399], ["O", 0.2121, 0.9829, 0.5113], ["Sr", 0.7868, 0.1232, 0.5356], ["O", 0.0556, 0.3576, 0.5738], ["O", 0.7946, 0.6753, 0.7047], ["Sr", 0.6817, 0.5196, 0.5472], ["O", 0.1268, 0.6366, 0.9856], ["O", 0.4989, 0.0318, 0.4265], ["O", 0.3657, 0.8758, 0.98], ["O", 0.7701, 0.8493, 0.6297], ["O", 0.9348, 0.2065, 0.4934], ["O", 0.741, 0.7691, 0.8931], ["O", 0.6388, 0.6277, 0.4018], ["Sr", 0.8514, 0.7814, 0.569], ["Sr", 0.3803, 0.1205, 0.6884], ["Sr", 0.4974, 0.5064, 0.9445], ["O", 0.0425, 0.1716, 0.7905], ["Sr", 0.1791, 0.2636, 0.6185], ["O", 0.49, 0.3375, 0.6898], ["Sr", 0.0044, 0.1658, 0.7131], ["O", 0.1877, 0.556, 0.8205], ["Sr", 0.6484, 0.0875, 0.7597], ["O", 0.863, 0.572, 0.5893], ["Sr", 0.1188, 0.2205, 0.5289], ["Sr", 0.0827, 0.1114, 0.8512], ["O", 0.6211, 0.2491, 0.5035], ["O", 0.2152, 0.0414, 0.9569], ["O", 0.5339, 0.6751, 0.6575], ["Sr", 0.9788, 0.5488, 0.8284], ["Sr", 0.9681, 0.9737, 0.4885], ["Sr", 0.2754, 0.9654, 0.4504], ["O", 0.9292, 0.0745, 0.4239], ["Sr", 0.5589, 0.8966, 0.6285], ["Sr", 0.5018, 0.2465, 0.4463], ["Sr", 0.7686, 0.5569, 0.8929], ["Sr", 0.1193, 0.814, 0.5465], ["Sr", 0.7784, 0.3335, 0.4684], ["O", 0.2661, 0.4509, 0.6264], ["O", 0.9482, 0.747, 0.8087], ["O", 0.2703, 0.071, 0.6316], ["Sr", 0.8863, 0.8728, 0.8582], ["O", 0.1735, 0.6167, 0.5533], ["O", 0.0592, 0.7965, 0.612], ["O", 0.583, 0.0272, 0.68], ["O", 0.8203, 0.4081, 0.8484], ["O", 0.4361, 0.0893, 0.7628], ["Sr", 0.2091, 0.4238, 0.6908], ["O", 0.2916, 0.283, 0.4206], ["O", 0.7432, 0.9494, 0.4903], ["Sr", 0.894, 0.0232, 0.6181], ["O", 0.6241, 0.1339, 0.9801], ["O", 0.4559, 0.2943, 0.9593], ["O", 0.798, 0.2107, 0.7278], ["O", 0.8115, 0.5119, 0.4965], ["Sr", 0.1379, 0.6422, 0.7527], ["Sr", 0.7551, 0.7644, 0.9556], ["Sr", 0.0272, 0.7071, 0.4381], ["O", 0.0767, 0.889, 0.8878], ["Sr", 0.9599, 0.3372, 0.9014], ["Sr", 0.6056, 0.4067, 0.8289], ["O", 0.0745, 0.6, 0.6884]]}, "definitions": "The barrier for holes is the channel's valence edge less the insulator's, and that for electrons is the insulator's conduction edge less the channel's. By our own rule, the glass's valence edge passes over one filled level for every 20 anions, which in oxides usually puts it 0.2 to 0.7 eV under the highest, and with nitrogen can put it further. Its conduction edge passes over up to as many empty levels that are spread over fewer than ten atoms.", "run_times": ["r²SCAN and HSE06 on the channel's crystal in our DFT code (8 atoms): 44 s on 16 vCPUs (Intel Xeon).", "melt, quench and vibrations of the glass with PET-MAD, 6 runs (100 atoms): 852 to 1,405 s each on 4 vCPUs (AMD EPYC, Intel Xeon).", "r²SCAN relaxation of the glass in our DFT code, 6 runs (100 atoms): 129 to 1,080 s each on 16 vCPUs (AMD EPYC, Intel Xeon).", "levels of the glass in our DFT code, once with HSE06 and twice with dielectric-dependent PBE0, 6 runs (100 atoms): 289 to 394 s each on 16 vCPUs (AMD EPYC, Intel Xeon).", "melt and quench of the insulator on the channel with PET-MAD, 10 runs (226 atoms): 949 to 1,374 s each on 16 vCPUs (AMD EPYC).", "r²SCAN relaxation of the stack in our DFT code, 10 runs (226 atoms): 294 to 856 s each on 16 vCPUs (AMD EPYC, Intel Xeon)."]}